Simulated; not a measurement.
{"formula": "CaAu7", "space_group": "Fm-3m", "property": "optical response and colour of a metal", "method": {"name": "r²SCAN", "program": "dft", "known_error": "In our tests on 21 metals, its reflectance near 633 nm missed the measured one by 4 percentage points in the median, but by 19 to 28 in copper, TiN and AuAl₂, and in an earlier test by 38 in VN."}, "notes": ["The spectrum is that of independent particles, without local fields or spin–orbit coupling. The free electrons' damping isn't calculated, but taken as 0.1 eV. The transitions between bands are smeared by 0.1 eV, and their lifetimes, which would smooth peaks and dips, are left out.", "A reflectance is a flat surface's at normal incidence, and the colour is that of its mirror reflection in daylight. They and ε are means over polarisations. The film is free-standing and has that mean ε, and the sunlight is AM1.5G. The sphere is far smaller than the wavelength, and a value for a range is a mean over photon energy.", "r²SCAN puts the filled d bands of Au too high, so any transitions from them begin too low, in a true metal by some tenths of an eV.", "The lowest plasmon is taken as the first energy at which ε₁ rises through zero with an ε₂ under 2, or under 5 if that zero is sharp."], "values": {"unscreened_plasma_energy_of_free_electrons_eV": 6.65, "lowest_plasmon_eV": null, "interband_onset_eV": null, "reflectance_percent": {"450 nm": 59, "550 nm": 68, "633 nm": 75, "650 nm": 75}, "permittivity_at_633_nm": {"ε1": -14, "ε2": 11}, "interband_ε2": {"0.5 eV": 32, "0.75 eV": 56, "1 eV": 39, "1.25 eV": 23, "1.5 eV": 14, "2 eV": 9.5, "3 eV": 4.6, "5 eV": 5.8}, "plasmonic_quality_−ε1/ε2_at_633_nm": 1.3, "colour_CIELAB": {"L*": 86, "a*": 3, "b*": 9, "C*": 9}, "sunlight_absorbed_by_an_opaque_piece_percent": 26, "daylight_through_a_10_nm_film_percent": 39, "absorption_of_a_small_sphere_in_water_um2_per_um3": {"400 to 700 nm": 32, "700 to 1350 nm": 2.9}, "mean_interband_ε2_from_800_to_2500_nm": 36}, "structure": {"cell": {"a": 8.383}, "sites": [["Ca", "4a", 0, 0, 0], ["Au", "4b", 0.5, 0.5, 0.5], ["Au", "24d", 0, 0.25, 0.25]], "relaxed_in": "r²SCAN", "starting_structure": "a calculated one from the Alexandria database"}, "ground_state": {"method": "r²SCAN", "program": "dft", "energy_above_hull_meV_per_atom": 107, "magnetic_order": "none"}, "notes_on_the_results": {"notes": ["The mean ε₁ first rises through zero at 3.35 eV, but with an ε₂ of 5.6 that is too damped to count as a plasmon. The mean ε has no plasmon up to 24 eV.", "Up to 8 eV, the mean ε₂ of the transitions between bands has local peaks of 56 at 0.8 eV and 6.4 at 4.2 eV. It is already over 1 at 0.3 eV, the lowest energy that is looked at, so no onset is given.", "Between 0.5 and 5 eV, a small sphere of it in water absorbs with its most prominent peak at 2.97 eV, where its cross-section for each volume is 66 μm² per μm³ and ε is −2.9 + 4.8i. The sphere's plasmon needs ε₁ near −3.5 and a small ε₂."]}, "run_times": {"this_property": ["r²SCAN single point with independent-particle optics (8 atoms, 432 k-points, 122 bands, k·p interpolation between the k-points): 80 s on 4 vCPUs (Intel Xeon)."]}}